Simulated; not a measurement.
{"formula": "PtRhO4", "space_group": "Cmmm", "property": "band gap", "method": {"name": "HSE06, without phonons or spin–orbit coupling", "program": "dft", "known_error": "In our tests HSE06 and r²SCAN disagreed on which magnets are half-metals, as on Co₂MnSi and Co₂FeSi, and we have no test of one spin's gap against measurement."}, "notes": ["HSE06 exaggerates a metal's splitting of the spins, and can make a half-metal of one that really has no such gap, or no moments.", "The calculation keeps the crystal's symmetry, so it could miss a gap that needs orbitals or charges to order, or atoms to pair.", "Spin–orbit coupling, which is left out, can open a gap in a partly filled 4d or 5d shell.", "An atomic sphere holds only a third to three quarters of a 4d or 5d ion's spin.", "The remaining notes are on the crystal's structure and ground state.", "Without a U, r²SCAN can turn an insulating oxide or halide with moments into a metal.", "The magnetic orders were compared without spin–orbit coupling, which is strong on Rh, and can change which is lowest.", "r²SCAN can give a metal moments that are too large, or that the real one lacks, and can choose the wrong order."], "caution": "The crystal's structure or ground state is in some doubt; see the notes after the results.", "values": {"band_gap_eV": 0.0, "sizes_of_the_largest_moments_within_atomic_spheres_μB": {"Rh": 0.45}}, "structure": {"cell": {"a": 6.38, "b": 6.401, "c": 3.126}, "sites": [["Pt", "2a", 0, 0, 0], ["Rh", "2c", 0.5, 0, 0.5], ["O", "4g", 0.3087, 0, 0], ["O", "4j", 0, 0.1929, 0.5]], "relaxed_in": "r²SCAN", "starting_structure": "a calculated one from the Open Quantum Materials Database"}, "ground_state": {"method": "r²SCAN", "program": "dft", "energy_above_hull_meV_per_atom": 14, "band_gap_eV": 0.0, "band_gap_with_spin_orbit_eV": 0.0, "magnetic_order": "ferromagnetic", "kind_of_order_is_decided_in_this_method": false}, "notes_on_the_results": {"notes": ["It is a half-metal in HSE06: the majority spin has a gap of 1.13 eV, with the Fermi level about 0.5 eV above the gap's lower edge.", "In r²SCAN it isn't a half-metal.", "The remaining notes are on the crystal's structure and ground state.", "Another structure of this formula, one from Alexandria in space group P2_1/c, lies 6 meV per atom below the crystal.", "The magnetic order is undecided, since the lowest states are too close to rank with confidence."]}, "run_times": {"this_property": ["HSE06 single point with band energies, 2 runs (6 atoms, 216 k-points, bands at 13 k-points, spin-polarised): 21 to 23 s each on 16 vCPUs (AMD EPYC).", "PBEsol+U single point, 6 runs (6 atoms, 54 k-points, spin-polarised): 5 to 7 s each on 4 vCPUs (AMD EPYC), summing to 34 s.", "PBEsol+U search for the lowest filling of the orbitals (6 atoms, 54 k-points, spin-polarised, light settings): 7 s on 4 vCPUs (AMD EPYC).", "Together these used 14 vCPU-minutes."]}}